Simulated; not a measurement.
{"formula": "MgRuP", "space_group": "P-62m", "property": "plasma frequency and Fermi velocity", "method": {"name": "r²SCAN", "program": "The DFT code and BoltzTraP2 26.3.1", "known_error": "In our tests on 28 metals, its plasma frequencies missed the measured ones by 13% in the median and were mostly too high, most of all in the magnets Fe and FeSn, at 1.7 and 2.6 times the measured."}, "notes": ["BoltzTraP2 interpolated the bands from 5852 irreducible k-points. The sums over the Fermi surface are at 300 K, without spin–orbit coupling. The plasma frequency is Drude's, unscreened. All electrons are taken to have one mean free path λ, which isn't calculated. Correlations that make electrons heavier are left out."], "caution": "The crystal's structure or ground state is in some doubt; see the notes after the results.", "structure": {"cell": {"a": 6.53, "c": 3.447}, "sites": [["Mg", "3f", 0.4015, 0, 0], ["Ru", "3g", 0.7489, 0, 0.5], ["P", "1a", 0, 0, 0], ["P", "2d", "1/3", "2/3", 0.5]], "relaxed_in": "r²SCAN", "starting_structure": "a calculated one from the Alexandria database"}, "values": {"plasma_frequency_eV": 3.05, "rms_fermi_velocity_1e5_m_per_s": 4.57, "resistivity_times_mean_free_path_1e-16_ohm_m2": 25.8, "lowest_plasma_frequency_eV": 1.81, "highest_plasma_frequency_eV": 4.61, "resistivity_times_mean_free_path_along_best_axis_1e-16_ohm_m2": 11.4, "resistivity_times_mean_free_path_along_worst_axis_1e-16_ohm_m2": 69.0}, "ground_state": {"method": "r²SCAN", "program": "dft", "energy_above_hull_meV_per_atom": 43, "magnetic_order": "none"}, "notes_on_the_results": {"notes": ["The plasma frequency is 1.81 eV in the ab plane and 4.61 along c, with a root mean square of 3.05. On their own k-mesh, these sums have 0.24 states per eV and atom at the Fermi level.", "The resistivity times λ is 69.0 × 10⁻¹⁶ Ω m² in the ab plane and 11.4 along c, with a harmonic mean of 25.8.", "The remaining notes are on the crystal's structure and ground state.", "The crystal lies 43 meV per atom above another structure of this formula, one from OQMD in space group Pnma."]}, "run_times": {"this_property": ["r²SCAN single point with band energies, 2 runs (9 atoms, 432 k-points): 11 s (bands at 64 k-points) and 13 s (bands at 140 k-points) on 4 vCPUs (AMD EPYC).", "r²SCAN single point with band energies, 12 runs (9 atoms, 432 k-points): from 16 s (bands at 320 k-points) to 46 s (bands at 1,951 k-points) on 16 vCPUs, summing to 5.0 min.", "BoltzTraP2, band interpolation and Boltzmann transport, 5 runs (9 atoms, 6 bands): from 4 s (64 irreducible k-points) to 43 s (2,160 irreducible k-points) on 4 vCPUs (AMD EPYC), summing to 65 s.", "BoltzTraP2, band interpolation and Boltzmann transport (9 atoms, 6 bands, 5,852 irreducible k-points): 3.3 min on 32 vCPUs (AMD EPYC).", "Together these used 3.2 vCPU-hours."]}}